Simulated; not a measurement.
{"property": "how strain changes a hop's barrier", "host": "rock-salt ZrN", "formula": "ZrN", "defect": "Sn on a site of Zr paired with a vacancy of Zr", "symbol": "Sn_Zr–v_Zr", "method": "Plane-wave PAW DFT, in a supercell of 128 sites with 4×4×4 k-points, Methfessel–Paxton smearing of 0.2 eV and the defect's own symmetry, at 0 K and without vibrations, dispersion or spin–orbit coupling. The starts are the lowest form and the highest saddle of the lowest path for long-range travel that a search with elastic bands had found in r²SCAN, without strain and with an older build. That path keeps the vacancy within 4.6 Å of the guest. PBEsol relaxed the atoms to 0.005 eV/Å without strain, and to 0.01 at each strain of the series. The saddle, to twice those forces, came from a minimum-mode search on 2×2×2 k-points that tested its curvature and order once but not its ends, and was mostly followed by relaxations across that mode and our own Newton steps along it. r²SCAN and RPBE each moved the atoms again, without strain. Each method has its own lattice and elastic constants, and its cutoff's middle is 510 eV in PBEsol, 570 eV in r²SCAN and 510 eV in RPBE. Each relaxed cell was searched for lower electronic states of that symmetry. A strained one starts from the unstrained structure and magnetic order, so another form may come lower under strain. Dipoles come from the stress less the perfect supercell's, averaged over the defect's own symmetry.", "known_error": "This kind missed its check against measurements. The main methods missed five measured migration volumes, all small and four of them in metals, by 93% of their mean size on average, and one in its sign. PBEsol came within 15% on average of ten activation volumes of diffusion in Cu, Ag, Au and Al, but those are mostly the vacancy's formation. Five interstitials' anisotropies at rest in bcc metals came within 4% on average, though four were measured only as one range. No compound or saddle's anisotropy was checked. The k-mesh suits the barrier and the migration volume, in which its error mostly cancels, but is coarse for each state's own relaxation volume and dipole. ", "definitions": "Strain and stress are positive in tension. The conventional cell's a lies along x and its b in the plane of x and y, and tensors are listed as xx, yy, zz, yz, xz and xy. The elastic dipole is minus the formation energy's slope in the strain, with the atoms' chemical potentials fixed. The relaxation volume is that energy's slope in the pressure, where 1 Å³ is 6.24 meV/GPa. It's the crystal's change of volume at a fixed number of sites. An atom's listed neighbours are only its nearest, and may leave out bonds that are over about a tenth longer. So these volumes and the series leave out the new site that a vacancy's atom may take elsewhere, which its formation volume and enthalpy would include. The barrier is the saddle's energy over the lowest form's, which needn't lie beside it, and leaves out the defect's formation. The migration dipole is the saddle's less the mean over the lowest form's orientations, and a positive migration volume means that pressure raises the barrier. Under biaxial strain the crystal is a film on the named plane with a free face, and under uniaxial stress a bar along the named direction with free sides, both by linear elasticity. Slopes are for the printed orientation under each equivalent plane or direction. The series takes at each sign the one that lowers the energy most, as if the defect could turn, and does so for the form and the saddle separately, so it gives the easiest copy of this hop, which needn't be enough for long-range travel. The barrier's slopes hold only while a strain splits the lowest form's orientations by less than kT.", "notes": ["Another form lay within 0.15 eV of the lowest, and could fall below it under strain.", "The series changes the barrier by more than the margin at which the search met another path's top. No such rival was strained, so at the larger strains this needn't be the barrier to travel."], "host_crystal": {"space_group": "Fm-3m", "a_b_c_Å": {"PBEsol": [4.552, 4.552, 4.552], "r²SCAN": [4.586, 4.586, 4.586], "RPBE": [4.619, 4.619, 4.619]}, "volume_per_atom_Å3": {"PBEsol": 11.79, "r²SCAN": 12.06, "RPBE": 12.32}, "bulk_modulus_GPa": {"PBEsol": 269, "r²SCAN": 262, "RPBE": 237}, "elastic_constants_in_PBEsol_GPa": {"C11": 582, "C12": 112, "C44": 124}}, "lowest_form": {"structure_in_PBEsol": {"point_group_within_0.04_Å": "4mm", "in_words": "One Sn has 6 N at 2.16 to 2.26 Å, and lies on a site of Zr, which in the perfect crystal has 6 neighbours at a mean 2.28 Å. A site of Zr, which in the perfect crystal has 6 neighbours at a mean 2.28 Å, is empty, with 6 N at 2.35 to 2.38 Å from its middle.", "nearest_atoms_Å": ["Sn 0.00 0.00 -2.27", "N 0.00 0.00 -0.11", "N 0.00 0.00 -4.50", "N 2.26 0.00 -2.28", "N 0.00 -2.26 -2.28", "N 0.00 2.26 -2.28", "N -2.26 0.00 -2.28", "N -2.35 0.00 2.27", "N 0.00 2.35 2.27", "N 0.00 -2.35 2.27", "N 2.35 0.00 2.27", "N 0.00 0.00 4.63"]}, "Bader_charges_and_volumes_in_PBEsol": "Sn +1.79 e and 11.7 Å³; the perfect host's N -1.87 e and 12.0 Å³; the perfect host's Zr +1.87 e and 11.6 Å³", "elastic_dipole_eV": {"PBEsol": [-1.1, -1.1, -1.5, 0.0, 0.0, 0.0], "r²SCAN": [-2.1, -2.1, -2.2, 0.0, 0.0, 0.0], "RPBE": [0.4, 0.4, 0.0, 0.0, 0.0, 0.0]}, "relaxation_volume_Å3": {"PBEsol": -0.8, "r²SCAN": -1.3, "RPBE": 0.2}}, "saddle": {"structure_in_PBEsol": {"point_group_within_0.04_Å": "m", "in_words": "One Sn has 3 N at 2.11 to 2.20 Å, and lies 0.34 Å from a site of Zr, which in the perfect crystal has 6 neighbours at a mean 2.28 Å. One Zr lies between the sites, with 2 N at 1.98 to 2.06 Å. A site of Zr, which in the perfect crystal has 6 neighbours at a mean 2.28 Å, is empty, with 6 N at 2.27 to 2.56 Å from its middle. A second has the same distances. The host's other largest moves are N by 0.47 Å.", "nearest_atoms_Å": ["Sn -0.96 -1.75 -0.96", "Zr 0.24 0.24 0.24", "N -1.04 1.05 -1.04", "N 1.65 0.76 1.65", "N -0.78 -3.84 -0.78", "N -0.80 -1.54 -3.15", "N -3.15 -1.54 -0.80", "N 1.53 -1.51 -0.68", "N -0.68 -1.51 1.53", "N -0.78 3.05 1.48", "N 1.48 3.05 -0.78", "N 1.48 0.76 -3.12", "N -3.12 0.76 1.48", "N 3.83 0.74 -0.77", "N -0.77 0.74 3.83"]}, "Bader_charges_and_volumes_in_PBEsol": "Sn +1.18 e and 13.8 Å³; Zr +1.94 e and 13.1 Å³", "elastic_dipole_eV": {"PBEsol": [17.6, 12.4, 17.6, -2.2, 9.5, -2.2], "r²SCAN": [17.6, 14.0, 17.6, -2.0, 9.7, -2.0], "RPBE": [17.9, 14.3, 17.9, -2.0, 8.8, -2.0]}, "relaxation_volume_Å3": {"PBEsol": 9.4, "r²SCAN": 10.0, "RPBE": 11.3}}, "hop": {"largest_moves_between_its_ends": "Zr by (2.2, 0.0, -2.2) Å", "barrier_eV": {"PBEsol": 4.08, "r²SCAN": 3.82, "RPBE": 3.5}, "migration_dipole_eV": {"PBEsol": [18.9, 13.6, 18.9, -2.2, 9.5, -2.2], "r²SCAN": [19.8, 16.1, 19.8, -2.0, 9.7, -2.0], "RPBE": [17.6, 14.1, 17.6, -2.0, 8.8, -2.0]}, "migration_volume_Å3": {"PBEsol": 10.2, "r²SCAN": 11.3, "RPBE": 11.1}, "slopes_of_the_barrier": {"meV_per_%_of_biaxial_strain": {"(0 0 1), (1 0 0)": {"PBEsol": -252, "r²SCAN": -275, "RPBE": -240}, "(0 1 0)": {"PBEsol": -325, "r²SCAN": -327, "RPBE": -291}}, "meV_per_%_of_strain_under_uniaxial_stress": {"[1 0 0], [0 0 1]": {"PBEsol": -136, "r²SCAN": -135, "RPBE": -120}, "[0 1 0]": {"PBEsol": -75, "r²SCAN": -92, "RPBE": -78}}}, "classical_rates_with_an_assumed_prefactor_of_1e13_per_s": {"at_400_°C": {"log10_of_hops_per_s": {"PBEsol": -17.6, "r²SCAN": -15.6, "RPBE": -13.2}, "factor_at_1_GPa_of_pressure": {"PBEsol": 0.33, "r²SCAN": 0.3, "RPBE": 0.3}, "range_of_the_methods_in_decades": 4.3}}}, "agreement_of_the_methods": "Each of the defect's volumes and slopes has 3 methods. Of the 7 that aren't close to zero, they differ on the sign of 1 (the volume of the lowest form), and their range is a median 13% of the largest size.", "series_in_PBEsol": {"hydrostatic_pressure": {"volume_change_%": [-1.5, 0.0, 1.5], "pressure_GPa": [4.17, 0.0, -3.89], "lowest_form": {"mean_distance_from_Sn_to_its_6_nearest_N_Å": [2.222, 2.237, 2.253], "mean_distance_from_an_empty_site_of_Zr_to_its_neighbours_Å": [2.335, 2.354, 2.372]}, "saddle": {"mean_distance_from_Sn_to_its_3_nearest_N_Å": [2.163, 2.174, 2.184], "mean_distance_from_an_empty_site_of_Zr_to_its_neighbours_less_any_that_has_left_its_site_Å": [2.357, 2.373, 2.389]}, "barrier_eV": [4.339, 4.082, 3.826]}, "biaxial_strain_on_(0 0 1)_unless_another_is_named": {"strain_%": [-2.0, -1.0, 0.0, 1.0, 2.0], "stress_GPa": [-14.84, -6.95, 0.0, 6.1, 11.43], "volume_change_per_unit_strain": 1.61, "lowest_form": {"plane": ["(0 1 0)", "(0 1 0)", null, "(0 0 1)", "(0 0 1)"], "mean_distance_from_Sn_to_its_6_nearest_N_Å": [2.209, 2.222, 2.237, 2.257, 2.28], "mean_distance_from_an_empty_site_of_Zr_to_its_neighbours_Å": [2.314, 2.334, 2.354, 2.373, 2.393]}, "saddle": {"plane": ["(0 0 1)", "(0 0 1)", null, "(0 1 0)", "(0 1 0)"], "mean_distance_from_Sn_to_its_3_nearest_N_Å": [2.154, 2.163, 2.174, 2.186, 2.198], "mean_distance_from_an_empty_site_of_Zr_to_its_neighbours_less_any_that_has_left_its_site_Å": [2.339, 2.356, 2.373, 2.391, 2.408]}, "barrier_eV": [4.494, 4.315, 4.082, 3.757, 3.434]}, "uniaxial_stress_along_[1 0 0]_unless_another_is_named": {"strain_%": [-1.0, 0.0, 1.0], "stress_GPa": [-5.77, 0.0, 5.15], "volume_change_per_unit_strain": 0.68, "lowest_form": {"direction": ["[0 0 1]", null, "[1 0 0]"], "mean_distance_from_Sn_to_its_6_nearest_N_Å": [2.232, 2.237, 2.245], "mean_distance_from_an_empty_site_of_Zr_to_its_neighbours_Å": [2.345, 2.354, 2.362]}, "saddle": {"direction": ["[0 1 0]", null, "[1 0 0]"], "mean_distance_from_Sn_to_its_3_nearest_N_Å": [2.17, 2.174, 2.179], "mean_distance_from_an_empty_site_of_Zr_to_its_neighbours_less_any_that_has_left_its_site_Å": [2.366, 2.373, 2.381]}, "barrier_eV": [4.144, 4.082, 3.94]}}, "run_times": ["PBEsol relaxation and search for lower states of the perfect supercell, in the DFT code (128 atoms): 78 s on 32 vCPUs (AMD EPYC).", "PBEsol relaxation and search for lower states, in the DFT code (127 atoms): 348 s on 32 vCPUs (Intel Xeon).", "PBEsol relaxations and searches for lower states under strain of the perfect supercell, in the DFT code, 6 runs (128 atoms): 150 to 630 s each on 32 vCPUs (AMD EPYC, Intel Xeon).", "PBEsol relaxations and searches for lower states under strain, in the DFT code, 3 runs (127 atoms): 1,217 to 1,879 s each on 32 vCPUs (Intel Xeon).", "PBEsol saddle search, in the DFT code (127 atoms): 1,658 s on 32 vCPUs (Intel Xeon).", "PBEsol saddle search and search for lower states, in the DFT code (127 atoms): 1,029 s on 32 vCPUs (Intel Xeon).", "PBEsol saddle searches and searches for lower states under strain, in the DFT code, 3 runs (127 atoms): 1,331 to 2,190 s each on 32 vCPUs (AMD EPYC, Intel Xeon).", "PBEsol saddle searches and searches for lower states under strain, in the DFT code, in which at least one calculation stopped for want of memory, 2 runs (127 atoms): 603 to 1,144 s each on 32 vCPUs (AMD EPYC).", "r²SCAN relaxation and search for lower states of the perfect supercell, in the DFT code (128 atoms): 92 s on 32 vCPUs (AMD EPYC).", "r²SCAN relaxation and search for lower states, in the DFT code (127 atoms): 716 s on 32 vCPUs (AMD EPYC 9755).", "r²SCAN saddle search and search for lower states, in the DFT code (127 atoms): 1,174 s on 32 vCPUs (AMD EPYC 9755).", "RPBE relaxation and search for lower states of the perfect supercell, in the DFT code (128 atoms): 78 s on 32 vCPUs (Intel Xeon).", "RPBE relaxation and search for lower states, in the DFT code (127 atoms): 498 s on 32 vCPUs (AMD EPYC 9755).", "RPBE saddle search and search for lower states, in the DFT code (127 atoms): 772 s on 32 vCPUs (AMD EPYC 9755)."]}